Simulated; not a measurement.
{"formula": "BaSr3O4", "space_group": "Cmmm", "property": "point defect", "of": {"defect": "La on Sr's site", "site": ["Sr", "2b", 0.5, 0, 0]}, "method": {"name": "HSE06 supercell at one k-point, with the atoms held where r²SCAN left them after a search in PBEsol, and corrected for its size", "program": "VASP 6.6.1, with our DFT code for the band gap and the permittivities, and pydefect 0.10.1 for the correction"}, "notes": ["Only the nearest neighbours are listed, so longer bonds may be left out.", "The remaining notes are on the crystal's structure and ground state.", "The gap in r²SCAN is typically 20 to 30% too narrow, by our tests."], "caution": "Some of these results are doubtful; see the notes after them.", "structure": {"cell": {"a": 7.45, "b": 10.521, "c": 3.715}, "sites": [["Ba", "2a", 0, 0, 0], ["Sr", "2b", 0.5, 0, 0], ["Sr", "4f", 0.25, 0.25, 0.5], ["O", "4h", 0.261, 0, 0.5], ["O", "4i", 0, 0.255, 0]], "relaxed_in": "r²SCAN", "starting_structure": "a calculated one from the Alexandria database"}, "values": {"host_band_gap_eV": 4.17, "stable_charges": [1, 0], "transition_levels": [{"charges": "+1/0", "above_valence_band_eV": 4.16, "below_conduction_band_eV": 0.01, "kind": "shallow donor"}]}, "ground_state": {"method": "r²SCAN", "program": "our DFT code", "energy_above_hull_meV_per_atom": 26, "magnetic_order": "none"}, "notes_on_the_results": {"notes": ["Charges from +1 to −1 were calculated, in a supercell of 48 atoms whose images lie 9.8 Å apart. There, at one mean-value k-point, away from Γ, VASP relaxed ten defect structures with PBEsol, and then, with r²SCAN, the best at each charge that the defect held. A relaxation stops, often at its first step in the second functional, once it is predicted to gain under 4 meV more in the first or 8 meV in the second, and that gain is counted. One that runs out of steps may have up to 50 meV left. The size correction (after Kumagai and Oba) uses a static permittivity of 23 to 25 by axis. Of two sites it is on the one that is lowest at a charge of +1, by 0.31 eV in PBEsol. Its other charges were started only there, and on another site its levels may differ.", "VASP then ran HSE06 on two of the defect's structures and on the perfect cell, with the atoms held. Those are the states that were stable in r²SCAN or might become so, with any other spin that lay lowest in PBEsol but that neither of the two could hold, and the hybrid hasn't tested any other charge. The valence-band top is the perfect cell's highest level, moved by r²SCAN's step from its k-point to the true top, and the gap of 4.2 eV is HSE06's by our DFT code.", "As the Fermi level rises through the gap, the defect's charge goes from +1 to 0. (+1/0) is shallow: no deeper state of its electron was found, and a hydrogen-like model with a calculated band mass of 0.52 free-electron masses binds it by roughly 0.012 eV. No negative state was found to be stable in the gap.", "Counting from the valence-band top, the study from r²SCAN's energies, in the same gap, has (+1/0) shallow, about 0.012 eV from the conduction-band bottom by a hydrogen-like model.", "At a charge of +1, it has 6 O at 2.46 to 2.50 Å, where Sr had 6 O at 2.57 Å.", "In HSE06 some of the charge is in a band at a charge of 0, so that state is left out.", "Where La has a partly filled d or f shell, its levels are less sure, since its structures and spins come from semilocal functionals, and a hybrid too can misplace such a shell. At a charge of −1 the extra electrons spread widely from each of the search's usual starting structures that settled in PBEsol, whose conduction band lies too low. So three distorted starting structures were relaxed again at a k-point where that band lies 0.64 eV higher. None gave a settled structure with those electrons localised in the gap. A DX centre isn't ruled out.", "These further numbers aren't settled. A state at a charge of 0 isn't counted, since some of the charge is in a band. If it is counted, then by HSE06's own states, at +1 and 0, (+1/0) lies 0.04 eV inside the conduction band. The energy of so spread an electron depends on the cell. At its one k-point, the perfect crystal's lowest empty level lies 0.37 eV above the conduction-band bottom, and the electron gains up to 0.15 eV by exchange with itself.", "A shallow level's depth isn't the hybrid's own, since the model takes its mass and permittivity from the study in r²SCAN. HSE06 often makes so wide a gap too narrow, by a few tenths of an eV or, in the widest, by over 2 eV, so levels may lie further from one edge or both than is given, and one just inside the true gap may be missed.", "The remaining notes are on the crystal's structure and ground state.", "Learned potentials relaxed some other structures of this formula and put them higher, and DFT didn't calculate them, so one may still be lower."], "on_the_method": {"known_error": "Twenty donors' levels were 0.13 eV from measured ones on average, but the eight deeper than 0.1 eV were 0.3 off and the worst 1.2."}}, "run_times": {"this_property": ["Our DFT code, r²SCAN single point (8 atoms, 54 k-points): 6 s on 4 vCPUs (AMD EPYC).", "Our DFT code, HSE06 single point with band energies (8 atoms, 45 k-points, bands at 3 k-points): 23 s on 16 vCPUs (AMD EPYC).", "Our DFT code, r²SCAN single point with band energies (8 atoms, 128 k-points, bands at 4 k-points): 5 s on 4 vCPUs (AMD EPYC).", "Our DFT code, r²SCAN DFPT Γ-point phonons, permittivity and Born charges with their ground state (8 atoms, 54 k-points, further k-points of its own for the field's response): 15 s on 16 vCPUs (AMD EPYC).", "pydefect, finite-size charge corrections, 10 runs: 2 to 3 s each on 4 vCPUs (AMD EPYC), summing to 25 s.", "Its runs, timed or not, include those on the perfect crystal, and the semilocal search for the defect's structures."]}}